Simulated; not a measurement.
{"formula": "C11H8BrN3O", "space_group": "P-1", "property": "Bader charges", "method": {"name": "r²SCAN+rVV10, with Bader's analysis of the density", "program": "our DFT code", "known_error": "In our tests on over 100 crystals, our DFT code's and VASP's mean charges of an element differed by 0.01 e in the median, and by about 0.3 e at most, in perchlorates, where our DFT code's match a calculation with all the electrons."}, "notes": ["Sites are numbered by element in the order of the structure's list, and are given only where an element's atoms differ by 0.05 e or more.", "A Bader charge is not an oxidation state: in a salt it's usually smaller, and in an alloy it also counts how the atoms share the space.", "Our own script averages the atoms' charges, and gives any maximum of the density on a bond between two like atoms of a non-metal or metalloid to those atoms.", "The remaining notes are on the crystal's structure and ground state.", "In a crystal of molecules, the gap in r²SCAN+rVV10 was typically 35 to 45% narrower than by G₀W₀ in our tests."], "values": {"mean_charges_e": {"C": 0.37, "H": 0.14, "O": -1.22, "N": -1.3, "Br": -0.07}, "charges_of_unlike_sites_e": {"C1": 0.58, "C2": 0.58, "C3": 0.54, "C4": 0.59, "C5": 1.53, "C6": -0.11, "C7": 0.44, "C8": 0.01, "C9": -0.02, "C10": -0.02, "C11": -0.03, "H1": 0.09, "H2": 0.09, "H3": 0.47, "H4": 0.1, "H5": 0.07, "H6": 0.11, "H7": 0.08, "H8": 0.08, "N1": -1.29, "N2": -1.27, "N3": -1.34}, "mean_basin_volumes_Å3": {"C": 9.3, "H": 5.8, "O": 18.5, "N": 15.0, "Br": 34.8}}, "structure": {"cell": {"a": 7.086, "b": 7.292, "c": 9.699, "alpha": 92.24, "beta": 95.92, "gamma": 89.86}, "sites": [["C", "2i", 0.0939, 0.0479, 0.3311], ["C", "2i", 0.1022, 0.026, 0.1883], ["C", "2i", 0.2069, 0.3377, 0.3248], ["C", "2i", 0.2147, 0.3154, 0.1825], ["C", "2i", 0.2677, 0.5171, 0.3956], ["C", "2i", 0.2836, 0.6323, 0.7733], ["C", "2i", 0.3028, 0.6608, 0.6331], ["C", "2i", 0.3186, 0.7705, 0.8747], ["C", "2i", 0.3626, 0.8347, 0.5986], ["C", "2i", 0.3741, 0.9428, 0.8375], ["C", "2i", 0.3969, 0.9735, 0.6999], ["H", "2i", 0.0437, 0.9374, 0.3897], ["H", "2i", 0.0581, 0.8984, 0.1332], ["H", "2i", 0.2171, 0.3976, 0.5708], ["H", "2i", 0.2646, 0.4266, 0.1248], ["H", "2i", 0.3012, 0.7435, 0.9818], ["H", "2i", 0.3789, 0.8582, 0.4915], ["H", "2i", 0.3964, 0.0521, 0.9162], ["H", "2i", 0.4414, 0.1076, 0.6714], ["O", "2i", 0.3181, 0.6452, 0.3298], ["N", "2i", 0.1455, 0.2041, 0.3997], ["N", "2i", 0.1615, 0.1597, 0.1134], ["N", "2i", 0.2605, 0.5183, 0.5354], ["Br", "2i", 0.2071, 0.3991, 0.8286]], "relaxed_in": "r²SCAN+rVV10", "starting_structure": "a measured one from the Crystallography Open Database"}, "ground_state": {"method": "r²SCAN+rVV10", "program": "our DFT code", "energy_above_hull_meV_per_atom": 291, "magnetic_order": "none"}, "notes_on_the_results": {"notes": ["The remaining notes are on the crystal's structure and ground state.", "Its volume ends 5% smaller than in the measured structure from which it began. The calculation leaves out thermal and zero-point expansion."]}, "run_times": {"this_property": ["Our DFT code, r²SCAN+rVV10 single point with Bader charges (48 atoms, 80 k-points): 33 s on 16 vCPUs (Intel Xeon)."]}}